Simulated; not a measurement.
{"property": "capture of carriers at a defect's level", "host": "crystalline InGaZnO₄, with Ga and Zn ordered in rows", "formula": "InGaZnO4", "space_group": "P2/m", "defect": "Hf on a site of In next to a vacancy of Zn", "symbol": "Hf_In–v_Zn", "level": "(0/-1)", "lies_on": "site 1 of In's 2 kinds (6 O at a mean 2.19 Å in the crystal)", "series": ["Capture at the levels of Hf_In–v_Zn in crystalline InGaZnO₄, with Ga and Zn ordered in rows", "Capture at the (0/-1) level of Hf_In in crystalline InGaZnO₄, with Ga and Zn ordered in rows, alone and with a neighbouring defect", "Capture at the (0/-1) level of v_Zn in crystalline InGaZnO₄, with Ga and Zn ordered in rows, alone and with a neighbouring defect"], "method": "Every value is calculated by DFT, and not measured, in our plane-wave PAW DFT code. Each is under its method's name: the screened hybrid HSE06; DD-r²SCAN, which is r²SCAN with a share of 1/ε∞ = 0.247 of unscreened exact exchange; the middle-range hybrid HISS; or plain r²SCAN, whose gap is too narrow. The cell has 168 sites, on r²SCAN's lattice, with one mean-value k-point and smooth cutoffs centred on 510 eV (HSE06 and HISS) and 540 eV (DD-r²SCAN and r²SCAN). Each charge's start came from a search of many sites, shapes and spins in r²SCAN and HSE06, on an earlier build. HSE06 relaxed those starts. To find two states that a downhill path joins, one charge's structure is then given the other charge and relaxed. Each method relaxed both states at those spins, and followed each along the line through the minima, with closed shells kept unpolarised. Lower electronic states were searched for at both minima's structures, and not at the other points. The points take a looser SCF tolerance than the default, which moved a test's energy by under 0.2 meV. Where the carrier leaves its orbital on the defect, the difference of the two curves is extended as a straight line. Levels have Kumagai and Oba's correction (Phys. Rev. B 89, 195205), and count from that method's own band edges. The ions beyond the cell are added, as a second vibration that a point charge displaces, to the relaxation energies, Huang–Rhys factors, light, barriers and cross-sections. Cross-sections follow Alkauskas, Yan and Van de Walle (Phys. Rev. B 90, 075202), on each method's anharmonic curves. All take HSE06's electron–phonon coupling with the bands within 26 meV of the edge, uncorrected for the cell's charge, and a point charge's Sommerfeld factor at HSE06's harmonic mean mass. That analysis is by our own code. There is no spin–orbit coupling, dispersion term, vibrational entropy or narrowing of the gap by vibrations.", "lab_check": {"result": "This kind missed most of the marks that were set before it was compared with measurements. Only its levels passed. The figures are HSE06's, mostly for Si, Ge and GaN, and no gate oxide or silicon nitride was checked.", "levels": "Passed in HSE06 and DD-r²SCAN, and missed in the other two. 55 of 57 were found, and missed by 0.13 eV on average (10% of the gap), and by up to 0.67. DD-r²SCAN's missed by 0.13, HISS's by 0.18 and r²SCAN's by 0.28. Differences within a host missed by 0.14 eV, which is 90% of their mean size, though those over 0.2 eV had the right sign in 93% of pairs. The only three in oxides (Ga₂O₃ and ZnO) were all about 0.4 eV too shallow (34 to 71% of their depth). HSE06's gaps of GaN and AlN are 8% too narrow, and the other hybrids' 5 to 16% too wide. Oxides' gaps may be further off.", "relaxation_energies": "Missed. 20 were too large by 0.17 eV on average (53% of the measured mean), as an offset and not a factor, and the other hybrids' were larger still. In GaN about 0.07 eV of that comes from how the measured ones are defined. Changes within a host were good to 28%, and those over 0.1 eV had the right sign in 96% of pairs. Ten phonon energies were 37% too low, largely as they leave out the ions beyond the cell.", "light": "Missed. All 16 energies were too low, by 0.45 eV on average (17%; DD-r²SCAN's missed by 12% and HISS's by 11%) and by up to 1.3 in ZnO, though changes over 0.2 eV within a host all had the right sign. Ten widths in GaN were within 11% on average, but their order was unreliable.", "cross_sections": "Missed badly. 30 of 44 got a value. The 16 that release under three times their relaxation energy were off by a median factor of 10, and by up to 10⁵. The other 14 were off by a median factor of about 6,000, and by up to 10¹⁰ or more, nearly all too low, as were all 7 at attractive centres.", "barriers": "Missed. The cross-sections' own had a value for only 11, which missed by 0.02 eV on average, or as much as their size. Of the 16 classical barriers on the curves, 8 were under 0.1 eV, and the rest were 0.12 to 2.3 eV. So a high barrier or a small cross-section here doesn't show that the real capture is slow."}, "known_error": "A random sample, of 69 levels of 25 defects, was repeated in HSE06 in a cell about twice as large, at one k-point. In gaps over 2 eV the levels moved by 0.3% of the gap on average, the relaxation energies by 1.5% of their mean and the barriers by 5% of theirs. In narrower gaps those were 1.3%, 7% and 27%, the last mostly in a few cases. Cross-sections typically moved under twofold, but at worst by over 10⁵ (in Ge). By the later, fuller set of those repeats, about one in nine distances between the minima, and one in seven Huang–Rhys factors, moved by 10% or more. Searching 26 crossings in all coordinates changed their barriers by about 20% of their mean, and lowered 5 by over 0.1 eV. In a small cell, VASP's HSE06 repeated 172 sums of the two relaxation energies to 0.3% of their mean in the wider gaps, and to 0.5% in the narrower. In one more it ended in another electronic state, and was 55% higher. A barrier that rests on an extended curve is rough. Searching 61 defects again, with three times the random moves, found a lower state at 7 of their 183 stable charges (4%).", "definitions": "Q is the mass-weighted distance along the straight line from the higher charge's minimum (x = 0) to the lower's (x = 1). A charge's relaxation energy is its energy at the other's structure above its own minimum. Its phonon energy is from the cell's curvature along Q about that minimum, and its Huang–Rhys factor counts the phonons in its relaxation. A barrier on the curves is the least classical energy at which the two states meet, with the carrier at its band's edge. Tunnelling or a crossing off the line can make a real activation energy far lower, and a repulsive centre's field adds to it. Marcus's is (released − λ)²/4λ, for the mean relaxation energy λ, where the two are within twofold. A capture is inverted if it releases more than the final charge's relaxation energy. Light's energies are vertical ones, between the level and that band's edge. They're given where they lie in the gap and both charges keep the carrier on the defect, and don't show that it glows. A width is at half height, for a Gaussian. It takes one vibration along the line for all those in the cell, and so is narrower than they would give wherever soft and stiff ones both take part. A cross-section is for direct capture by many phonons alone, into one final structure, and is the coefficient over √(3kT/m), with the density-of-states mass. It leaves out capture through excited or hydrogen-like states, other vibrations, Auger capture and light, so a real one can be far larger. The carrier is taken to be in its band, though many oxides trap holes by themselves. A host's atom between the sites, with an empty site beside it, has sometimes just swung aside by about 1 Å, with its bonds whole. A small v is a vacancy.", "notes_with_values_in_HSE06_unless_they_name_another_method": ["Some of these results are doubtful; see the notes after them."], "band_gap_eV": {"HSE06": 3.02, "DD-r²SCAN": 4.08, "HISS": 4.04, "r²SCAN": 1.79}, "level_above_valence_band_eV": {"HSE06": 0.88, "DD-r²SCAN": 1.56, "HISS": 1.45, "r²SCAN": 0.23}, "distance_between_the_minima_u½Å": {"HSE06": 3.91, "DD-r²SCAN": 4.1, "HISS": 4.11, "r²SCAN": 0.93}, "longest_move_of_an_atom_Å": {"HSE06": 0.28, "DD-r²SCAN": 0.3, "HISS": 0.3, "r²SCAN": 0.05}, "part_of_each_relaxation_energy_from_ions_beyond_the_cell_eV": 0.26, "states": [{"charge": 0, "net_spin_μB": 1, "structure_in_HSE06": "One Hf lies 0.54 Å from a 6-fold site of In, with 7 O at 2.01 to 2.44 Å. A 5-fold site of Zn is empty, 3.10 Å from the Hf.", "relaxation_is_a_rough_one_from_an_extended_curve_in": "r²SCAN", "relaxation_energy_eV": {"HSE06": 0.82, "DD-r²SCAN": 1.14, "HISS": 1.4, "r²SCAN": 0.36}, "phonon_energy_meV": {"HSE06": 22, "DD-r²SCAN": 23, "HISS": 24, "r²SCAN": 33}, "Huang_Rhys_factor": {"HSE06": 29.0, "DD-r²SCAN": 42.0, "HISS": 51.0, "r²SCAN": 6.8}}, {"charge": -1, "net_spin_μB": 0, "structure_in_HSE06": "One Hf lies 0.54 Å from a 6-fold site of In, with 7 O at 1.99 to 2.45 Å. A 5-fold site of Zn is empty, 3.10 Å from the Hf.", "relaxation_energy_eV": {"HSE06": 1.45, "DD-r²SCAN": 1.57, "HISS": 1.63, "r²SCAN": 0.41}, "phonon_energy_meV": {"HSE06": 31, "DD-r²SCAN": 32, "HISS": 33, "r²SCAN": 39}, "Huang_Rhys_factor": {"HSE06": 42.0, "DD-r²SCAN": 44.0, "HISS": 46.0, "r²SCAN": 7.7}}], "electron_capture": {"reaction": "Hf_In–v_Zn(0) + e⁻ → Hf_In–v_Zn(-1)", "centre": "neutral", "energy_released_eV": {"HSE06": 2.14, "DD-r²SCAN": 2.52, "HISS": 2.59, "r²SCAN": 1.57}, "barrier_on_the_curves_eV": {"HSE06": 0.09}, "Marcus's_barrier_eV": {"HSE06": 0.22, "DD-r²SCAN": 0.25, "HISS": 0.19, "r²SCAN": 0.89}, "emitted_light_eV": {"HSE06": 0.69, "DD-r²SCAN": 0.95, "HISS": 0.96, "r²SCAN": 1.15}, "its_width_at_0_K_eV": {"HSE06": 0.49, "DD-r²SCAN": 0.5, "HISS": 0.51, "r²SCAN": 0.37}, "absorbed_light_that_frees_the_carrier_eV": {"HSE06": 2.95, "DD-r²SCAN": 3.66, "HISS": 3.99}, "direct_multiphonon_cross_section_at_300_K_cm²": {"HSE06": 2.1e-17, "DD-r²SCAN": 2.7e-18, "HISS": 2.8e-18}, "its_range_among_the_hybrids_in_decades": 0.9, "in_HSE06": {"coupling_eV_per_u½Å": 0.019, "coupling_taken_at": "Hf_In–v_Zn(0)", "Sommerfeld_factor_at_300_K": 1.0, "coefficient_at_300_K_cm³_per_s": 5e-10, "cross_section_cm²": {"150 K": 8.1e-18, "450 K": 3.7e-17}, "its_activation_energy_near_300_K_eV": 0.04}}, "hole_capture": {"reaction": "Hf_In–v_Zn(-1) + h⁺ → Hf_In–v_Zn(0)", "centre": "attractive", "energy_released_eV": {"HSE06": 0.88, "DD-r²SCAN": 1.56, "HISS": 1.45, "r²SCAN": 0.23}, "barrier_rests_on_an_extended_curve_in": "HSE06, DD-r²SCAN and r²SCAN", "barrier_on_the_curves_eV": {"HSE06": 0.02, "DD-r²SCAN": 0.02, "HISS": 0.0, "r²SCAN": 0.01}, "Marcus's_barrier_eV": {"HSE06": 0.01, "DD-r²SCAN": 0.01, "HISS": 0.0, "r²SCAN": 0.02}, "emitted_light_eV": {"HSE06": 0.07, "DD-r²SCAN": 0.42, "HISS": 0.05}, "absorbed_light_that_frees_the_carrier_eV": {"HSE06": 2.33, "DD-r²SCAN": 3.13, "HISS": 3.09, "r²SCAN": 0.64}, "doubts_on_the_cross_section": "A value over 2.1e-14 cm² passes what s-wave scattering allows at 300 K, so it only shows that the capture is very fast.", "direct_multiphonon_cross_section_at_300_K_cm²": {"HSE06": 2.5e-14, "DD-r²SCAN": 3.8e-14, "HISS": 6.1e-14}, "its_range_among_the_hybrids_in_decades": 0.4, "in_HSE06": {"coupling_eV_per_u½Å": 0.0073, "coupling_taken_at": "Hf_In–v_Zn(0)", "Sommerfeld_factor_at_300_K": 18.0, "coefficient_at_300_K_cm³_per_s": 2e-07, "cross_section_cm²": {"150 K": 4.8e-14, "450 K": 1.7e-14}, "its_activation_energy_near_300_K_eV": -0.02}}, "agreement_between_methods": {"the_level_lies": {"in the gap's lower half": "HSE06, DD-r²SCAN, HISS and r²SCAN"}, "the_lower_barrier_on_the_curves_is": {"the hole's": "HSE06, DD-r²SCAN, HISS and r²SCAN"}, "the_electron's_capture_is": {"inverted": "HSE06, DD-r²SCAN, HISS and r²SCAN"}, "the_hole's_capture_is": {"inverted": "HSE06, DD-r²SCAN and HISS", "not inverted": "r²SCAN"}, "range_of_λ_among_the_hybrids_as_percent_of_its_mean": 29}, "atoms_in_HSE06": {"orbital_that_takes_the_carrier": "By Löwdin's projections at x = 0.5 and one k-point, which can make like atoms differ, it has 71% on O2 (mostly p) and 9% on O11 (mostly p), and 3% on the half of the atoms that is furthest from the defect.", "bonds_and_near_distances_that_change_most_Å_from_0_to_-1": ["Ga1–O2 2.428 → 1.964", "O1–O2 3.052 → 3.253", "Ga1–O15 1.876 → 2.045", "O4–O2 3.538 → 3.640", "O11–Zn2 2.020 → 1.939", "O2–Zn1 1.991 → 1.912", "Ga2–O2 1.890 → 1.815", "O9–O2 2.902 → 2.828", "Ga2–O11 2.176 → 2.238"], "shortest_distances_between_a_vacancy's_neighbours_Å": ["O–O 2.75 → 2.76 (3.07 in the perfect crystal)", "O–O 2.90 → 2.83 (2.72 in the perfect crystal)", "O–O 3.06 → 3.08 (2.92 in the perfect crystal)", "O–O 3.15 → 3.15 (2.97 in the perfect crystal)", "O–O 3.05 → 3.25 (3.07 in the perfect crystal)", "O–O 3.40 → 3.42 (2.72 in the perfect crystal)"], "columns": "atom | place at x = 0, in Å from the defect's middle | move to x = 1, in Å | moments at x = 0 and 1, in μB | Bader charges likewise", "nearest_atoms": ["Hf1 | -0.83 0.45 1.23 | 0.00 0.01 -0.01 | 0.00 0.00 | 2.75 2.75", "O1 | 0.89 -0.48 0.80 | 0.00 0.04 0.01 | 0.02 0.00 | -1.28 -1.29", "O2 | 0.74 -2.48 -1.51 | 0.02 -0.04 -0.19 | 0.81 0.00 | -0.78 -1.31", "O3 | -0.75 2.50 0.77 | -0.01 0.01 -0.01 | 0.00 0.00 | -1.34 -1.34", "O4 | -1.04 0.52 -0.89 | -0.01 0.02 0.00 | 0.00 0.00 | -1.33 -1.33", "O5 | -2.62 -0.59 0.68 | 0.00 0.01 0.00 | 0.00 0.00 | -1.36 -1.36", "O6 | 2.67 0.61 -1.56 | 0.01 0.01 -0.01 | 0.00 0.00 | -1.32 -1.32", "O7 | -0.87 -1.30 2.64 | 0.00 0.00 -0.02 | 0.00 0.00 | -1.34 -1.35", "O8 | -2.38 1.36 2.62 | 0.00 0.00 0.00 | 0.00 0.00 | -1.34 -1.34", "O9 | 0.70 -0.50 -3.63 | 0.00 0.02 -0.02 | 0.00 0.00 | -1.31 -1.32", "O10 | 0.77 1.42 2.79 | 0.00 0.01 0.00 | 0.00 0.00 | -1.36 -1.36", "Ga1 | 0.79 -2.31 -3.93 | -0.02 -0.05 0.28 | 0.01 0.00 | 1.98 2.00", "Zn1 | 2.52 -3.30 -1.19 | -0.07 0.04 -0.03 | 0.01 0.00 | 1.37 1.35", "Ga2 | -0.92 -3.35 -1.24 | 0.09 0.04 -0.06 | 0.01 0.00 | 1.99 1.98", "O11 | -0.73 -3.26 -3.41 | -0.13 -0.05 -0.14 | 0.08 0.00 | -1.30 -1.35", "O12 | 2.35 -3.30 -3.54 | 0.08 -0.05 -0.10 | 0.03 0.00 | -1.33 -1.34", "O13 | 4.21 -0.44 -3.51 | 0.01 0.00 0.00 | 0.00 0.00 | -1.34 -1.34", "Zn2 | -2.49 -2.37 -3.83 | -0.04 0.01 -0.02 | 0.00 0.00 | 1.35 1.35", "O14 | 2.42 0.45 -5.78 | 0.02 0.01 0.01 | 0.00 0.00 | -1.30 -1.30", "O15 | 0.80 -2.37 -5.80 | 0.00 0.00 0.11 | 0.00 0.00 | -1.34 -1.32"]}, "curves_in_HSE06": {"columns": "x | Q in u½Å | the cell's energy in eV above its own minimum, of Hf_In–v_Zn(0) | of Hf_In–v_Zn(-1). Brackets mark a point that the curve leaves out, as one charge's electrons are changing their state there or before it, and a dash one that wasn't obtained.", "points": ["-1.53 | -5.97 | 2.620 | (6.112)", "-1.15 | -4.51 | 1.420 | 4.534", "-0.78 | -3.07 | 0.621 | 3.234", "-0.40 | -1.58 | 0.156 | 2.130", "0.00 | 0.00 | 0.000 | 1.189", "0.25 | 0.98 | 0.055 | 0.722", "0.50 | 1.95 | 0.211 | 0.351", "0.75 | 2.93 | (0.441) | 0.098", "1.00 | 3.91 | (0.555) | 0.000", "1.31 | 5.11 | (0.790) | 0.199", "1.52 | 5.94 | (1.251) | 0.648", "1.73 | 6.74 | (2.068) | 1.457", "1.91 | 7.47 | (3.285) | 2.669"]}, "host_crystal": {"primitive_cell_Å": ["6.6346 0.0248 0.0275", "-1.6479 2.8543 0.0000", "1.6985 0.9806 8.6074"], "supercell_matrix": [[-2, -3, 1], [0, 3, -1], [-1, -3, -1]], "nearest_image_Å": 13.2, "means_over_directions_in_r²SCAN": {"optical_permittivity": 4.05, "static_permittivity": 11.9, "mean_longitudinal_optical_phonon_meV": 70}, "masses_of_one_band_and_valley_in_HSE06": {"electron": {"density_of_states": 0.25, "harmonic_mean": 0.25}, "hole": {"density_of_states": 2.1, "harmonic_mean": 1.7}}}, "notes_on_the_results": {"notes_with_values_in_HSE06_unless_they_name_another_method": ["In HSE06 and DD-r²SCAN the carrier changes its orbital on the defect between the minima. The curves keep to one orbital, so barriers beyond that change are less sure.", "In r²SCAN an atom ended over 0.25 Å from its start, so the values are for another structure than HSE06's."]}, "run_times": ["HSE06 relaxation and search for lower electronic states in our DFT code, 3 runs (167 atoms): 22 to 42 s each on one H100.", "HSE06 in our DFT code: both charges' relaxations, the points of both curves, and the searches for lower electronic states (167 atoms): 289 s on one H100.", "HSE06 relaxation of the perfect supercell, and band edges in the primitive cell, in our DFT code (168 atoms): 20 s on one H200.", "HSE06 electron–phonon couplings with the band edges in our DFT code (167 atoms): 176 s on one H100.", "DD-r²SCAN in our DFT code: both charges' relaxations, the points of both curves, and the searches for lower electronic states (167 atoms): 344 s on one H100.", "DD-r²SCAN relaxation of the perfect supercell, and band edges in the primitive cell, in our DFT code (168 atoms): 27 s on one H200.", "HISS in our DFT code: both charges' relaxations, the points of both curves, and the searches for lower electronic states (167 atoms): 428 s on one H100.", "HISS relaxation of the perfect supercell, and band edges in the primitive cell, in our DFT code (168 atoms): 41 s on one H200.", "r²SCAN in our DFT code: both charges' relaxations, the points of both curves, and the searches for lower electronic states (167 atoms): 996 s on 32 vCPUs (Intel Xeon 6975P-C).", "r²SCAN relaxation of the perfect supercell, and band edges in the primitive cell, in our DFT code (168 atoms): 18 s on 32 vCPUs (AMD EPYC)."]}